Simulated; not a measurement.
{"material": "amorphous SiO₂/largely crystalline HfO₂ with an oxide layer of 50% La and 50% Th", "family": "dipole layers between amorphous silica and largely crystalline hafnia", "design": {"dopant": "Th", "codopant": "La", "share": 50}, "added_cations_1e14_per_cm2": {"La": 3.63, "Th": 3.63}, "method": "Learned potentials made this structure. NEP89 quenched the two films, and PET-MAD relaxed them, and then, with every mass set to 25 u, melted the middle of the stack at 5000 K, held it at 3200 K for 4.5 ps, cooled it to 1400 K in 9 ps and then to 100 K, and relaxed it. r²SCAN at 500 eV (PAW, Γ point, dipole correction) then relaxed it for up to 12 steps, towards 0.12 eV/Å. Atoms tagged 0 stayed where the potentials put them, and those tagged 2 moved as one body. The undoped stacks' and crystalline oxides' values were calculated beforehand in the DFT code, with the same PAW files. A threshold shift is the vacuum step of a blank, which is the same stack with a layer of HfO₂, less this stack's.", "check_against_measurements": "This method missed its check: for six elements, differences between mean shifts were 0.32 V off, where 0.25 was allowed and predicting no change gives 0.44. That supports a large change's direction, and not its size. The other quantities are unchecked. No measured shift was compared for Th.", "limits": "There is no silicon channel, gate metal or fixed charge, and the layer was put at the interface by hand. The potentials have no explicit long-range electrostatics. PET-MAD's energies favour large dipoles more than r²SCAN's do, so it probably exaggerates differences between layers. The slab's free faces can set its gap. The melt's height is fixed by an assumed volume for each oxide, which the added thickness mostly repeats.", "note": "This is one small glass. Its step scatters from glass to glass by 0.6 to 1.2 V, depending on the layer, so only the mean of many is a prediction. A state's shares are as the DFT code divides it among the atoms, and another division would give other shares.", "zero_of_the_shifts": "The blank only adds HfO₂ to HfO₂, which should shift nothing, yet its vacuum step lies 0.26 ± 0.05 V from that of the stack with no layer, for an unknown cause. So the zero of these shifts is unsure by about that much, and those from the blank were mostly more negative than the measured ones.", "threshold_shift_of_all_cells_V": {"mean": -0.472, "standard_error": 0.069, "cells": 128, "mean_from_the_stack_with_no_layer": -0.207}, "r2SCAN": {"vacuum_step_hafnia_less_silica_eV": -1.105, "slab_gap_eV": 3.987, "highest_filled_state_shares": {"O": 0.93, "Si": 0.01, "Hf": 0.03, "Th": 0.03, "La": 0.01}, "lowest_empty_state_shares": {"O": 0.41, "Si": 0.0, "Hf": 0.46, "Th": 0.01, "La": 0.12}, "threshold_shift_V": -0.512, "largest_force_left_eV_per_angstrom": 0.553, "dopants": {"La": {"effective_coordination_number": 5.06, "oxygen_bond_angstrom": 2.426, "share_of_its_oxygens_on_Si": 0.27, "share_of_its_oxygens_on_Hf": 0.68}, "Th": {"effective_coordination_number": 6.07, "oxygen_bond_angstrom": 2.373, "share_of_its_oxygens_on_Si": 0.48, "share_of_its_oxygens_on_Hf": 0.48}}, "Si_O_Si_bridges": 41, "oxygens_on_one_Si": 13, "O_O_bonds": 0}, "structure_from_the_learned_potentials": {"cell_angstrom": [10.5, 10.5, 30.0], "elements": "O O O O Si O Si O O O O O Si O O Si Si Si O Si Si O O O Si O Si O O Si O O O Si O O O O O Si Si O O Si O O O O O Si Si O O O O O O Si Si O Si O O O Si Si O O Si O O Si O O Hf Hf O O O O O O O O O Hf Hf O Hf O Hf Hf Hf Hf O O Hf O Hf O O O O O O O O Hf Hf O Hf Hf Hf O O O Hf O O O O O O Hf O Hf O O O O O O Hf Hf O O O Hf O O O O Hf Hf O O O O O Th O O O La La O Th La O O O Th La O Th O", "tags": "1011000011011110101110010000111011011111000100010111010000001110010100101121121211222112121112222122121112122222112222212112111112122121111222121111111111111111111111", "positions_angstrom": [[4.232, 8.733, 10.094], [8.443, 6.073, 7.954], [4.092, 5.541, 13.215], [5.521, 10.094, 12.192], [9.724, 2.888, 8.435], [2.887, 0.908, 8.14], [4.263, 3.494, 7.108], [10.034, 6.24, 5.944], [0.812, 9.255, 10.25], [0.206, 5.861, 13.244], [4.219, 4.968, 6.441], [9.684, 6.358, 10.523], [3.443, 1.802, 9.384], [4.674, 6.125, 10.651], [0.049, 2.508, 15.16], [7.697, 0.242, 5.965], [1.552, 2.341, 11.858], [8.454, 5.959, 6.321], [9.404, 7.882, 12.481], [3.153, 4.183, 13.488], [5.304, 5.893, 12.137], [3.634, 6.554, 8.302], [2.22, 6.694, 6.138], [10.436, 2.425, 11.753], [1.938, 1.7, 7.053], [7.77, 4.581, 5.73], [6.352, 8.117, 6.225], [4.83, 7.526, 6.08], [7.643, 4.788, 10.092], [5.207, 10.004, 10.623], [8.744, 0.217, 11.804], [3.028, 2.708, 6.352], [8.917, 8.811, 9.138], [8.928, 5.482, 9.375], [8.655, 2.882, 7.248], [9.174, 1.873, 9.599], [7.832, 0.288, 14.657], [6.312, 7.07, 12.457], [2.248, 2.055, 10.424], [9.076, 1.658, 11.234], [7.491, 9.409, 8.608], [9.236, 10.458, 5.521], [0.541, 7.594, 8.039], [1.662, 8.368, 11.257], [6.641, 9.567, 5.492], [3.904, 3.24, 8.7], [10.012, 4.357, 9.07], [6.654, 9.768, 9.925], [6.643, 8.289, 7.807], [3.796, 7.156, 9.81], [7.504, 4.206, 11.599], [2.294, 7.128, 10.496], [7.672, 0.173, 7.599], [8.491, 5.12, 12.549], [0.144, 10.117, 7.806], [0.609, 8.67, 5.638], [5.844, 3.1, 6.937], [0.024, 8.908, 8.887], [0.727, 7.261, 6.438], [7.322, 1.73, 5.413], [9.591, 6.315, 12.166], [5.997, 4.404, 12.097], [3.32, 7.774, 15.223], [1.306, 0.767, 5.881], [0.179, 10.134, 6.176], [4.508, 8.919, 15.411], [0.671, 2.4, 7.854], [7.849, 2.651, 11.778], [3.73, 6.478, 6.705], [7.495, 7.1, 5.679], [4.6, 0.915, 10.082], [7.357, 3.101, 6.319], [7.59, 5.317, 20.627], [8.558, 7.793, 14.995], [7.426, 7.228, 24.159], [1.298, 3.43, 20.494], [8.351, 5.236, 16.853], [8.573, 1.978, 24.587], [5.503, 7.093, 18.92], [8.9, 3.729, 22.774], [10.227, 9.05, 20.712], [8.037, 0.752, 19.911], [3.323, 5.474, 24.584], [0.926, 3.725, 22.581], [0.887, 8.977, 24.54], [9.151, 2.181, 19.014], [4.274, 9.033, 18.807], [8.575, 8.976, 24.587], [6.114, 3.873, 20.411], [6.174, 3.73, 22.574], [6.708, 7.027, 20.511], [3.706, 5.879, 15.817], [3.615, 5.929, 19.339], [7.426, 3.728, 24.16], [3.329, 8.981, 24.583], [6.133, 8.979, 24.528], [4.765, 8.98, 23.054], [5.923, 8.502, 14.736], [10.017, 8.978, 23.065], [3.328, 1.978, 24.583], [2.116, 3.822, 12.307], [3.645, 3.728, 22.766], [5.613, 5.446, 16.291], [1.81, 8.655, 12.749], [4.982, 8.612, 16.96], [3.649, 7.229, 22.774], [5.463, 2.303, 16.682], [4.765, 1.98, 23.054], [7.429, 0.227, 24.16], [0.884, 1.98, 24.542], [10.016, 1.979, 23.066], [2.178, 3.727, 24.164], [6.23, 0.224, 20.531], [2.692, 2.296, 16.933], [8.898, 7.231, 22.769], [6.128, 5.479, 24.531], [2.178, 7.228, 24.164], [6.175, 7.227, 22.572], [0.928, 7.231, 22.58], [8.53, 7.394, 18.767], [3.648, 0.231, 22.767], [2.85, 5.724, 17.514], [2.956, 10.478, 18.414], [2.183, 0.228, 24.165], [4.819, 9.174, 20.832], [9.108, 0.454, 16.153], [10.471, 3.779, 18.982], [5.324, 2.025, 20.934], [8.213, 9.541, 17.267], [0.881, 5.482, 24.532], [4.673, 3.923, 18.936], [8.571, 5.481, 24.583], [4.762, 5.478, 23.056], [4.037, 1.931, 18.265], [6.132, 1.981, 24.527], [5.402, 0.348, 18.743], [2.818, 7.783, 19.33], [6.846, 3.752, 16.899], [0.251, 6.098, 16.13], [8.901, 0.228, 22.774], [0.927, 0.227, 22.585], [6.176, 0.227, 22.574], [8.878, 9.394, 19.294], [10.012, 5.481, 23.059], [10.329, 2.019, 20.886], [4.972, 5.573, 20.954], [7.375, 8.938, 20.57], [3.96, 2.862, 13.938], [2.423, 4.7, 14.846], [7.495, 9.035, 13.03], [4.035, 10.429, 15.122], [1.904, 5.284, 20.153], [7.356, 3.266, 18.949], [1.468, 10.47, 20.194], [5.887, 1.714, 14.33], [10.176, 0.435, 18.487], [9.615, 4.419, 14.946], [0.481, 7.905, 14.618], [7.418, 3.452, 14.992], [1.912, 1.232, 12.944], [8.587, 2.191, 17.054], [2.037, 1.277, 15.15], [10.492, 6.002, 18.336], [2.615, 2.165, 19.91], [7.206, 7.442, 16.643], [0.349, 10.149, 15.548]]}, "structure_after_r2SCAN": {"cell_angstrom": [10.5, 10.5, 30.0], "elements": "O O O O Si O Si O O O O O Si O O Si Si Si O Si Si O O O Si O Si O O Si O O O Si O O O O O Si Si O O Si O O O O O Si Si O O O O O O Si Si O Si O O O Si Si O O Si O O Si O O Hf Hf O O O O O O O O O Hf Hf O Hf O Hf Hf Hf Hf O O Hf O Hf O O O O O O O O Hf Hf O Hf Hf Hf O O O Hf O O O O O O Hf O Hf O O O O O O Hf Hf O O O Hf O O O O Hf Hf O O O O O Th O O O La La O Th La O O O Th La O Th O", "tags": "1011000011011110101110010000111011011111000100010111010000001110010100101121121211222112121112222122121112122222112222212112111112122121111222121111111111111111111111", "positions_angstrom": [[3.93, 8.814, 10.225], [8.443, 6.073, 7.954], [4.122, 5.896, 13.123], [5.467, 10.175, 12.157], [9.724, 2.888, 8.435], [2.887, 0.908, 8.14], [4.263, 3.494, 7.108], [10.034, 6.24, 5.944], [0.98, 9.26, 10.129], [0.264, 6.233, 13.2], [4.219, 4.968, 6.441], [9.756, 6.466, 10.443], [3.41, 1.832, 9.388], [4.887, 6.278, 10.592], [0.097, 2.862, 15.13], [7.697, 0.242, 5.965], [1.592, 2.592, 11.882], [8.454, 5.959, 6.321], [9.343, 8.111, 12.334], [3.105, 4.595, 13.441], [5.428, 6.133, 12.141], [3.634, 6.554, 8.302], [2.22, 6.694, 6.138], [10.481, 2.676, 11.694], [1.938, 1.7, 7.053], [7.77, 4.581, 5.73], [6.352, 8.117, 6.225], [4.83, 7.526, 6.08], [7.671, 4.903, 10.12], [5.132, 10.051, 10.623], [8.859, 0.412, 11.803], [3.028, 2.708, 6.352], [8.914, 8.854, 9.172], [8.975, 5.527, 9.374], [8.655, 2.882, 7.248], [9.15, 1.931, 9.613], [7.903, 0.955, 14.554], [6.431, 7.3, 12.45], [2.282, 2.158, 10.471], [9.138, 1.864, 11.252], [7.491, 9.409, 8.608], [9.236, 10.458, 5.521], [0.541, 7.594, 8.039], [2.078, 8.55, 11.061], [6.641, 9.567, 5.492], [3.904, 3.24, 8.7], [10.012, 4.357, 9.07], [6.539, 9.691, 9.886], [6.643, 8.289, 7.807], [3.785, 7.107, 9.81], [7.591, 4.401, 11.655], [2.326, 7.037, 10.518], [7.672, 0.173, 7.599], [8.618, 5.329, 12.52], [0.144, 10.117, 7.806], [0.609, 8.67, 5.638], [5.844, 3.1, 6.937], [0.024, 8.908, 8.887], [0.727, 7.261, 6.438], [7.322, 1.73, 5.413], [9.652, 6.564, 12.082], [6.092, 4.615, 12.206], [3.396, 8.381, 15.079], [1.306, 0.767, 5.881], [0.179, 10.134, 6.176], [4.586, 9.516, 15.237], [0.671, 2.4, 7.854], [7.899, 2.832, 11.827], [3.73, 6.478, 6.705], [7.495, 7.1, 5.679], [4.59, 0.946, 10.028], [7.357, 3.101, 6.319], [7.674, 6.198, 20.513], [8.639, 8.542, 14.902], [7.493, 8.18, 23.979], [1.352, 4.326, 20.304], [8.409, 6.045, 16.756], [8.64, 2.93, 24.407], [5.58, 8.01, 18.78], [8.967, 4.681, 22.594], [10.287, 9.961, 20.578], [8.085, 1.647, 19.712], [3.39, 6.426, 24.404], [0.993, 4.677, 22.401], [0.954, 9.929, 24.36], [9.225, 3.048, 18.818], [4.332, 9.949, 18.597], [8.642, 9.928, 24.407], [6.186, 4.794, 20.243], [6.241, 4.682, 22.394], [6.84, 7.934, 20.334], [3.714, 6.475, 15.639], [3.677, 6.849, 19.172], [7.493, 4.68, 23.98], [3.396, 9.934, 24.403], [6.2, 9.931, 24.348], [4.832, 9.932, 22.874], [5.994, 8.975, 14.653], [10.084, 9.93, 22.885], [3.395, 2.93, 24.403], [2.134, 4.112, 12.238], [3.712, 4.68, 22.586], [5.629, 6.18, 16.172], [2.078, 8.898, 12.552], [5.044, 9.424, 16.804], [3.716, 8.181, 22.594], [5.532, 3.109, 16.558], [4.832, 2.932, 22.874], [7.496, 1.179, 23.98], [0.951, 2.932, 24.362], [10.084, 2.931, 22.886], [2.246, 4.679, 23.984], [6.265, 1.151, 20.354], [2.766, 3.205, 16.785], [8.965, 8.183, 22.589], [6.196, 6.431, 24.351], [2.246, 8.18, 23.985], [6.242, 8.179, 22.392], [0.995, 8.183, 22.4], [8.535, 8.238, 18.755], [3.716, 1.183, 22.587], [2.913, 6.54, 17.365], [2.986, 11.355, 18.076], [2.25, 1.18, 23.986], [4.814, 10.153, 20.648], [9.256, 1.2, 15.949], [10.574, 4.641, 18.745], [5.386, 2.961, 20.763], [8.304, 10.324, 17.165], [0.948, 6.434, 24.352], [4.761, 4.836, 18.753], [8.638, 6.433, 24.404], [4.829, 6.43, 22.876], [4.086, 2.859, 18.112], [6.2, 2.933, 24.347], [5.43, 1.249, 18.571], [2.874, 8.697, 19.136], [6.889, 4.58, 16.778], [0.359, 6.781, 15.982], [8.968, 1.18, 22.594], [0.994, 1.179, 22.405], [6.243, 1.179, 22.394], [8.914, 10.293, 19.163], [10.08, 6.433, 22.88], [10.371, 2.961, 20.714], [5.032, 6.487, 20.777], [7.404, 9.882, 20.446], [3.918, 3.314, 13.965], [2.374, 5.253, 14.729], [7.539, 9.375, 12.959], [4.184, 11.029, 14.886], [1.962, 6.185, 19.979], [7.434, 4.14, 18.804], [1.539, 11.33, 20.0], [6.026, 2.399, 14.307], [10.269, 1.288, 18.356], [9.774, 4.918, 14.996], [0.533, 8.493, 14.346], [7.525, 4.201, 14.903], [1.913, 1.567, 13.046], [8.683, 3.003, 16.881], [2.168, 1.754, 15.246], [10.593, 6.873, 18.157], [2.676, 3.04, 19.77], [7.28, 8.213, 16.586], [0.434, 10.646, 15.501]]}, "run_times": ["melt and quench of 2 cells with the learned potential PET-MAD, 64 runs (166 atoms): 2,621 to 6,286 s each on 4 vCPUs (AMD EPYC, Intel Xeon).", "r²SCAN relaxation, 128 runs (166 atoms): 142 to 2,035 s each on 16 vCPUs (AMD EPYC, Intel Xeon).", "HSE06 single point, 4 runs (166 atoms): 445 to 639 s each on 16 vCPUs (AMD EPYC)."]}